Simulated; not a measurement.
{"formula": "Ba3Am2O7", "space_group": "I4/mmm", "property": "magnetic ground state among collinear orders", "method": {"name": "r²SCAN", "program": "dft", "known_error": "On compounds of Ce, Yb and the actinides in our tests, it told rightly whether a magnet has a net moment or is an antiferromagnet in 29 of 41, and gave moments to 30 of 43 that have no magnetic order."}, "notes": ["The moments are spins alone, and a site's is that within a sphere whose radius is about 0.4 of its atom's shortest bond.", "A label such as O2 counts that element's sites, in the structure's order.", "The values with spin–orbit coupling rest on a further run, with no atom moved and the spins started along c. All the others leave it out.", "Nearly all the compounds of Am from which the hull is built are copies of like elements' compounds, so a missing competing phase is likelier than usual.", "A partly filled 5f shell has several states in r²SCAN, and a calculation can end in one that is up to 0.1 eV per atom above the lowest, with another gap and another ranking of the magnetic orders. In our tests against measurement, r²SCAN bound trivalent americium too weakly, by about 0.8 eV for each Am atom, and tetravalent by 0.4. So it can make americium divalent where it really isn't.", "The moments on americium are the spins alone, without the orbital moment, which opposes the spin and is usually as large or larger. The real moments on americium, and their order, may be quite different, or they may vanish.", "r²SCAN can give a metal moments that are too large, or that the real one lacks, and can choose the wrong order."], "caution": "Some of these results are doubtful; see the notes after them.", "values": {"magnetic_order": "antiferromagnetic", "kind_of_order_is_decided_in_this_method": true, "net_moment_μB_per_formula_unit": 0.0, "site_moments_μB": {"Am": [4.66, -4.66], "O2": [0.07, -0.07], "O3": [0.1, -0.1]}, "with_spin_orbit": {"sizes_of_spin_moments_μB": {"Am": 4.45}}, "without_it_on_the_same_k_points": {"sizes_of_spin_moments_μB": {"Am": 4.66}}, "list_of_orders": [{"order": "the ground state's order (spins opposed in all of the Am–Am pairs at 4.39 Å, none at 4.41 Å and all at 7.33 Å)", "energy_meV_per_magnetic_atom": -19.2}, {"order": "spins opposed in all of the Am–Am pairs at 4.39 Å, none at 4.41 Å and none at 7.33 Å", "energy_meV_per_magnetic_atom": -18.9}, {"order": "spins opposed in none of the Am–Am pairs at 4.39 Å, none at 4.41 Å and all at 7.33 Å", "energy_meV_per_magnetic_atom": -0.2}, {"order": "parallel spins", "energy_meV_per_magnetic_atom": 0}, {"order": "spins opposed in all of the Am–Am pairs at 4.39 Å, all at 4.41 Å and half at 7.33 Å", "energy_meV_per_magnetic_atom": 155}]}, "structure": {"cell": {"a": 4.407, "c": 22.052}, "sites": [["Ba", "2a", 0, 0, 0], ["Ba", "4e", 0, 0, 0.1862], ["Am", "4e", 0, 0, 0.4005], ["O", "2b", 0, 0, 0.5], ["O", "4e", 0, 0, 0.3014], ["O", "8g", 0, 0.5, 0.0982]], "relaxed_in": "r²SCAN", "starting_structure": "a guess, made by putting other elements into another crystal's structure, with its cell estimated from like compounds, by learned potentials and a fit to DFT's volumes"}, "ground_state": {"method": "r²SCAN", "program": "dft", "energy_above_hull_meV_per_atom": 14}, "notes_on_the_results": {"notes": ["By their coarse meshes of k-points, the list's energies can be several meV off.", "Spins are opposed in all of the Am–Am pairs at 4.39 Å and in none at 4.41 Å. The spins form alternating (001) layers, 4.4 to 6.6 Å apart. The pairs that O bridges at over 140° are Am–O–Am at 4.39 Å (180°), all opposed; and Am–O–Am at 4.41 Å (178°), all parallel.", "This is the lowest state found from eight collinear starts. The list's distances and energies, per Am, are from rougher runs with fewer k-points, on the structure relaxed from parallel spins. With the full k-points, and relaxed only where that promised a gain, this state lies 19.2 meV per Am below parallel spins. Relaxing this order promised next to no gain, so its structure is the one to which the parallel start relaxed. The list leaves out further states, from +44 up.", "r²SCAN puts the filled 5f levels of americium too high and the empty ones too low, which can close a gap. Such salts are usually insulators, so the real crystal may well have a gap."]}}